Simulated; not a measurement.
{"formula": "LiCa3OsO6", "space_group": "R-3c", "property": "sound speeds, the Debye temperature, and rough estimates of the thermal conductivity", "method": {"name": "Christoffel's equation for sound, starting from the crystal as relaxed in BEEF-vdW", "program": "VASP 6.6.1", "run_in": "BEEF-vdW", "by_quantity": ["Debye temperature, longitudinal speed of sound, transverse speed of sound: BEEF-vdW, from the elastic constants"], "in_general": "The elastic constants, from strained cells in the ground state's own method, give the speeds and the Debye temperature. Cahill's model gives the conductivity of a glass, and Slack's formula a rough one for the crystal, with no scattering calculated and the anharmonicity guessed from Poisson's ratio. In our test on 51 measured crystals, with r²SCAN's elastic constants, Slack's was typically off by a factor of 2.6, either way. The ground state's own program gives the stresses. Our own scripts fit the elastic constants to them, and apply the published formulas."}, "structure": {"cell": {"a": 9.398, "c": 10.868}, "sites": [["Li", "6a", 0, 0, 0.25], ["Ca", "18e", 0.3507, 0, 0.25], ["Os", "6b", 0, 0, 0], ["O", "36f", 0.0312, 0.1852, 0.3939]], "relaxed_in": "BEEF-vdW", "starting_structure": "a measured one from the Crystallography Open Database"}, "values": {"longitudinal_sound_speed_of_a_polycrystal_in_km/s": 5.72, "shear_sound_speed_of_a_polycrystal_in_km/s": 3.23, "Debye_mean_of_the_sound_speeds_in_km/s": 3.57, "highest_sound_speed_in_any_direction_in_km/s": 6.27, "lowest_sound_speed_in_any_direction_in_km/s": 2.84, "acoustic_impedance_of_a_polycrystal_in_MRayl": 28.4, "Debye_temperature_from_the_elastic_constants_in_K": 457, "least_lattice_thermal_conductivity_at_300_K_by_Cahill's_model_in_W/(m_K)": 1.08, "lattice_thermal_conductivity_at_300_K_by_Slack's_formula_in_W/(m_K)": 4.5}, "notes_on_the_results": {"notes": ["Sound, from the elastic constants by VASP's BEEF-vdW: in a polycrystal 5.72 km/s lengthwise and 3.23 in shear, from a bulk modulus of 93.5 GPa, a shear modulus of 51.6 GPa and a density of 4.95 g/cm³. Its acoustic impedance is 28.4 MRayl.", "The three waves' speeds in km/s are 5.60, 3.37 and 2.84 along a; 6.27, 3.36 and 3.36 along c. Over all directions they range from 2.84 to 6.27.", "Debye temperature: 457 K, from a mean speed of 3.57 km/s, which is over the single crystal's directions and weights the slowest waves most.", "Cahill's model gives 1.08 W/(m K) at 300 K for the conductivity that its lattice would have as a glass, which is roughly the least that it could have.", "Slack's formula gives 4.5 W/(m K) at 300 K, for 22 atoms in the primitive cell and a Grüneisen parameter of 1.59, which is only guessed from Poisson's ratio, 0.27. No scattering of phonons was calculated."]}, "run_times": {"this_calculation": ["The learned potential PET-OMat, finite-difference Hessian to precondition DFT's relaxation, 5 runs (22 atoms): 10 to 14 s each on 4 vCPUs, summing to 56 s.", "VASP, BEEF-vdW relaxation in a fixed cell for the elastic constants, 5 runs (22 atoms, 80 k-points, spin-polarised): from 4.6 min (2 steps) to 13 min (3 steps) on 32 vCPUs, summing to 52 min.", "Together these used 28 vCPU-hours."]}}